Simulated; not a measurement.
{"formula": "La6Pt2Se3S", "space_group": "C2/m", "property": "Bader charges", "method": {"name": "r²SCAN+rVV10, with Bader's analysis of the density", "program": "our DFT code", "known_error": "In our tests on over 100 crystals, our DFT code's and VASP's mean charges of an element differed by 0.01 e in the median, and by about 0.3 e at most, in perchlorates, where our DFT code's match a calculation with all the electrons."}, "notes": ["Sites are numbered by element in the order of the structure's list, and are given only where an element's atoms differ by 0.05 e or more.", "A Bader charge is not an oxidation state: in a salt it's usually smaller, and in an alloy it also counts how the atoms share the space.", "Our own script averages the atoms' charges, and gives any maximum of the density on a bond between two like atoms of a non-metal or metalloid to those atoms.", "Electrons between the atoms, as in an electride, count as an atom's unless the density has a maximum there.", "The values leave out spin–orbit coupling."], "structure": {"cell": {"a": 19.1, "b": 4.178, "c": 8.671, "beta": 105.17}, "sites": [["La", "4i", 0.1662, 0, 0.6011], ["La", "4i", 0.1682, 0, 0.0717], ["La", "4i", 0.4986, 0, 0.2571], ["Pt", "4i", 0.3346, 0, 0.1665], ["Se", "2a", 0, 0, 0], ["Se", "4i", 0.3366, 0, 0.6622], ["S", "2c", 0, 0, 0.5]], "relaxed_in": "r²SCAN+rVV10", "starting_structure": "a calculated one from the Alexandria database"}, "values": {"mean_charges_e": {"La": 1.6, "Pt": -1.91, "Se": -1.42, "S": -1.52}, "charges_of_unlike_sites_e": {"La1": 1.59, "La2": 1.58, "La3": 1.63}, "mean_basin_volumes_Å3": {"La": 22.7, "Pt": 34.3, "Se": 33.2, "S": 29.2}}, "ground_state": {"method": "r²SCAN+rVV10", "program": "our DFT code", "energy_above_hull_meV_per_atom": 48, "magnetic_order": "none"}, "run_times": {"this_property": ["Our DFT code, r²SCAN+rVV10 single point with Bader charges (12 atoms, 288 k-points): 26 s on 16 vCPUs (AMD EPYC)."]}}